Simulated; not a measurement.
{"formula": "BaBe2AsP", "space_group": "I4mm", "property": "effective masses", "method": {"name": "r²SCAN without spin–orbit coupling or phonons, as the bare bands' conductivity masses, averaged over each edge's carriers at 300 K", "program": "The DFT code and BoltzTraP2 26.3.1", "known_error": "In our tests against HSE06 with spin–orbit coupling, r²SCAN's mean masses were 8% off for the electrons of 12 semiconductors and 13% off for the holes of nine, which were mostly too light."}, "notes": ["A carrier's mass is the harmonic mean over directions.", "The distance to the next band is the least at one k-point, among the states within 0.1 eV of the edge.", "Spin–orbit coupling splits a degenerate valence top, and can make the holes' density-of-states mass lighter.", "Coordinates of k are in the reciprocal axes of the conventional cell."], "caution": "The crystal's structure or ground state is in some doubt; see the notes after the results.", "structure": {"cell": {"a": 3.808, "c": 13.058}, "sites": [["Ba", "2a", 0, 0, 0], ["Be", "4b", 0, 0.5, 0.2433], ["As", "2a", 0, 0, 0.3448], ["P", "2a", 0, 0, 0.6496]], "relaxed_in": "r²SCAN", "starting_structure": "a calculated one from the Open Quantum Materials Database"}, "values": {"electron_mass_mₑ": 0.5, "electron_masses_by_direction_mₑ": {"in the ab plane": 0.35, "along c": 3.1}, "electron_density_of_states_mass_mₑ": 0.77, "effective_density_of_conduction_states_at_300_K_per_cm3": 1.7e+19, "conduction_bottom_at": "zone-boundary point k = (0, 0, 1)", "distance_to_the_next_conduction_band_eV": 0.28, "hole_mass_mₑ": 0.35, "hole_masses_by_direction_mₑ": {"in the ab plane": 0.27, "along c": 1.1}, "hole_density_of_states_mass_mₑ": 0.85, "effective_density_of_valence_states_at_300_K_per_cm3": 2e+19, "valence_top_at": "Γ", "distance_to_the_next_valence_band_eV": 0.0}, "ground_state": {"method": "r²SCAN", "program": "dft", "energy_above_hull_meV_per_atom": 4, "magnetic_order": "none"}, "notes_on_the_results": {"notes": ["Two bands meet at the valence top, to within 5 meV.", "The remaining notes are on the crystal's structure and ground state.", "In r²SCAN, a gap as narrow as this crystal's is often half the real one, or less."]}, "run_times": {"this_property": ["r²SCAN single point with band energies, 7 runs (5 atoms, 243 k-points): from 7 s (bands at 1 k-point) to 23 s (bands at 320 k-points) on 4 vCPUs (Intel Xeon), summing to 1.7 min.", "BoltzTraP2, band interpolation and Boltzmann transport (5 atoms, 5 bands, 661 irreducible k-points): 25 s on 4 vCPUs (AMD EPYC).", "Together these used 8.3 vCPU-minutes."]}}